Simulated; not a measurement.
{"material": "amorphous Ge₄₈In₁₃Se₂₇Te₁₂", "nominal_atomic_percent": {"Ge": 48.0, "In": 13.0, "Se": 27.0, "Te": 12.0}, "how_its_cells_were_made": "A learned potential (a NEP) cooled 6 melts of about 100 atoms (starting temperature 1200 K) at 0.7 K/ps, under 0.3 GPa, and another, PET-MAD, annealed them. VASP, in r²SCAN+rVV10 without spin, then relaxed each glass's atoms and volume at 0 K. The melts were cooled under a load, which was chosen to bring six trial glasses near their measured densities. So fast a quench leaves more disorder than a real glass has, and the composition may really crystallise or unmix.", "cell": "Number 5 of 6. One cell's values scatter about the glass's.", "atoms_in_the_cell": {"Ge": 46, "In": 12, "Se": 26, "Te": 12}, "structure": {"method": "A learned potential's quench, last relaxed in r²SCAN+rVV10 by our DFT code.", "cubic_cell_side_angstrom": 13.648, "positions_angstrom": {"Ge": [[11.07, 12.82, 9.97], [8.14, 2.9, 2.33], [1.75, 9.69, 7.59], [4.47, 1.45, 1.82], [2.77, 9.79, 4.16], [2.3, 5.25, 4.02], [1.23, 1.03, 11.0], [3.48, 7.51, 3.32], [0.19, 5.8, 9.51], [11.2, 11.09, 0.7], [9.39, 2.75, 4.5], [8.72, 0.03, 0.23], [4.32, 7.81, 0.95], [6.49, 4.67, 2.58], [0.83, 10.44, 9.78], [4.2, 9.46, 7.59], [4.72, 7.09, 7.0], [6.7, 6.41, 8.29], [2.99, 2.41, 9.96], [1.87, 4.09, 8.5], [3.87, 13.35, 3.38], [10.05, 9.55, 3.72], [0.94, 12.94, 9.25], [11.02, 12.3, 2.91], [13.06, 0.68, 7.66], [3.66, 4.08, 11.69], [8.72, 11.95, 9.57], [8.57, 9.44, 9.95], [4.21, 3.79, 2.94], [4.67, 10.73, 5.52], [7.54, 5.31, 12.44], [0.29, 8.84, 1.59], [6.92, 0.83, 1.8], [3.24, 11.28, 2.29], [11.24, 5.45, 2.5], [0.85, 10.91, 5.5], [8.03, 4.33, 8.04], [9.36, 7.14, 3.16], [5.44, 13.2, 5.27], [5.58, 7.36, 4.7], [7.51, 5.94, 4.33], [6.37, 6.32, 0.75], [6.45, 6.68, 10.71], [1.55, 0.36, 13.44], [2.84, 5.51, 6.58], [9.0, 4.76, 5.86]], "In": [[9.85, 9.86, 6.34], [1.5, 2.63, 4.6], [7.65, 10.4, 2.29], [4.53, 11.05, 9.64], [5.54, 1.59, 9.72], [0.18, 3.93, 0.03], [9.74, 0.69, 6.22], [2.84, 7.84, 12.34], [12.56, 9.43, 11.38], [9.31, 3.4, 13.63], [13.56, 13.12, 2.75], [11.18, 6.05, 9.08]], "Se": [[6.65, 8.99, 11.34], [4.02, 6.25, 10.49], [11.71, 8.7, 0.47], [10.31, 8.02, 10.86], [2.71, 10.44, 11.48], [1.31, 11.66, 0.89], [3.12, 13.0, 8.24], [2.77, 4.69, 0.11], [10.67, 0.63, 1.43], [1.8, 13.53, 4.62], [0.4, 6.97, 11.67], [11.3, 5.08, 0.07], [12.33, 11.88, 12.43], [9.12, 1.37, 11.95], [7.88, 8.55, 7.82], [6.62, 9.51, 4.74], [3.92, 0.66, 13.25], [0.86, 1.86, 1.67], [12.24, 13.64, 5.53], [7.43, 12.89, 3.6], [8.29, 7.81, 1.08], [10.9, 1.33, 8.57], [8.84, 11.28, 13.51], [0.18, 2.97, 7.13], [7.16, 2.15, 7.76], [9.47, 4.3, 9.9]], "Te": [[0.71, 7.34, 7.31], [12.76, 9.27, 4.01], [11.02, 6.37, 6.29], [12.98, 2.8, 11.24], [11.83, 3.25, 3.76], [4.37, 3.11, 5.55], [5.15, 10.38, 0.72], [11.73, 10.74, 8.2], [8.04, 12.13, 7.01], [0.19, 6.09, 2.25], [6.47, 12.74, 10.88], [6.05, 3.16, 12.2]]}}, "density": {"method": "The volume that VASP's r²SCAN+rVV10 gave after the learned potential's quench.", "known_error": "It was about 4% under the measured density in 32 chalcogenide glasses and films.", "g_per_cm3": 5.42}, "thermal_conductivity": {"method": "Calculated by the harmonic theory of Allen and Feldman, in r²SCAN+rVV10 without spin, by our plane-wave PAW DFT code. That relaxed the cell's atoms again at its volume, to 0.003 eV/Å, and found its force constants by perturbation theory, at 300 eV and Γ. They were interpolated to 4×4×4 wavevectors. The long-ranged forces of the Born charges are left out in this cell, where the filled and empty levels at that k-point, which may be a defect's, lie within 0.5 eV, and the levels there are smeared by 0.05 eV. A mode's diffusivity sums its couplings to the others by the heat flux, and we gave that sum's delta function a Gaussian's standard deviation of 0.44 meV, which is four spacings of the lower half of the modes. The modes have Bose–Einstein statistics, and the structure is frozen at every temperature. Anharmonicity, the long free paths of sound waves, any electrons' heat and a film's interfaces are left out.", "known_error": "It usually reads low, and it failed its check on changes. For about 35 chalcogenide glasses and films at room temperature, it gave a median of about 0.75 of the measured value, and 0.6 to 1.15 for eight in ten. Most bulk selenides read about 0.7, as did Ge₂Sb₂Te₅, the best-measured film, while one laboratory's films and two Te-rich glasses mostly read high. It followed the changes among bulk Ge–Ga–Se glasses, but among like tellurides it did worse than assuming none. Other temperatures are unchecked, and many such glasses soften or crystallise below 600 K.", "at_300_k_w_per_m_k": 0.211, "along_x_y_and_z_at_300_k_w_per_m_k": [0.215, 0.222, 0.195], "by_temperature_w_per_m_k": {"100 K": 0.187, "150 K": 0.201, "200 K": 0.206, "250 K": 0.209, "300 K": 0.211, "400 K": 0.212, "500 K": 0.213, "600 K": 0.213}}, "run_times": ["r²SCAN+rVV10 relaxation, perturbation theory and Allen–Feldman sums in our DFT code (96 atoms): 793 s on 16 vCPUs (AMD EPYC)."]}